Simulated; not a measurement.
{"formula": "NbCrMnAl", "space_group": "F-43m", "property": "magnetic ground state among collinear orders", "method": {"name": "r²SCAN", "program": "dft", "known_error": "On metals of V to Ni other than oxides and halides in our tests, it told rightly whether a magnet has a net moment or is an antiferromagnet in 82 of 96, made strong magnets' net moments 14% too large on average, and gave moments to 13 of 22 that have no magnetic order. Its competing phases and elements may have used any of our builds. Put on one zero, their energies agreed within 0.13 meV per atom in nine of ten, but about one magnetic run in fifty ended in another state."}, "notes": ["The moments are spins alone, and a site's is that within a sphere whose radius is about 0.4 of its atom's shortest bond.", "r²SCAN puts the magnetic metals Cr, Fe and Co too low in energy beside many of their compounds, so one that has been made can seem unstable, most of all where that element is among its competing phases.", "r²SCAN can give a metal moments that are too large, or that the real one lacks, and can choose the wrong order."], "caution": "Some of these results are doubtful; see the notes after them.", "values": {"magnetic_order": "ferrimagnetic", "kind_of_order_is_decided_in_this_method": true, "net_moment_μB_per_formula_unit": 3.0, "magnetisation_T": 0.63, "site_moments_μB": {"Nb": -0.53, "Cr": 2.44, "Mn": 1.16, "Al": -0.05}, "spin_polarisation_at_fermi_level_percent": -100, "whole_band_gap_of_the_insulating_spin_eV": 0.98, "list_of_orders": [{"order": "parallel spins on Cr and Mn with Nb opposed", "energy_meV_per_magnetic_atom": 0}, {"order": "spins opposed in half of the Cr–Mn pairs at 3.03 Å", "energy_meV_per_magnetic_atom": 157}, {"order": "spins opposed in 2/3 of the Cr–Mn pairs at 3.03 Å (1.8 μB on Mn)", "energy_meV_per_magnetic_atom": 166}, {"order": "spins opposed in half of the Cr–Mn pairs at 3.03 Å (1.5 μB on Cr and 2.4 μB on Mn)", "energy_meV_per_magnetic_atom": 319}]}, "structure": {"cell": {"a": 6.061}, "sites": [["Nb", "4a", 0, 0, 0], ["Cr", "4c", 0.25, 0.25, 0.25], ["Mn", "4d", 0.75, 0.75, 0.75], ["Al", "4b", 0.5, 0.5, 0.5]], "relaxed_in": "r²SCAN", "starting_structure": "a calculated one from the Open Quantum Materials Database"}, "ground_state": {"method": "r²SCAN", "program": "dft", "energy_above_hull_meV_per_atom": 37}, "notes_on_the_results": {"notes": ["By their coarse meshes of k-points, the list's energies can be several meV off.", "The polarisation is averaged over about 0.1 eV, and is negative since it favours the minority spin.", "This is the lowest state found from 13 collinear starts. The list's distances and energies, per Cr or Mn atom, are from rougher runs with fewer k-points, on the structure relaxed from parallel spins. With the two compared states relaxed and with the full k-points, the best other state whose large spins aren't parallel lies 149 meV per Cr or Mn atom higher. The list leaves out further states, from +357 up. In the list, the states at +166 and +319 are metals.", "It is a half-metal, with its gap in the majority spin."]}}